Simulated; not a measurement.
{"formula": "Pd6AuAl", "space_group": "P4/mmm", "property": "plasma frequency and Fermi velocity", "method": {"name": "r²SCAN", "program": "The DFT code and BoltzTraP2 26.3.1", "known_error": "In our tests on 28 metals, its plasma frequencies missed the measured ones by 13% in the median and were mostly too high, most of all in the magnets Fe and FeSn, at 1.7 and 2.6 times the measured."}, "notes": ["BoltzTraP2 interpolated the bands from 7446 irreducible k-points. The sums over the Fermi surface are at 300 K, without spin–orbit coupling. The plasma frequency is Drude's, unscreened. All electrons are taken to have one mean free path λ, which isn't calculated. Correlations that make electrons heavier are left out."], "structure": {"cell": {"a": 3.96, "c": 7.659}, "sites": [["Pd", "1a", 0, 0, 0], ["Pd", "1b", 0, 0, 0.5], ["Pd", "4i", 0, 0.5, 0.2618], ["Au", "1c", 0.5, 0.5, 0], ["Al", "1d", 0.5, 0.5, 0.5]], "relaxed_in": "r²SCAN", "starting_structure": "a calculated one from the Alexandria database"}, "values": {"plasma_frequency_eV": 5.44, "rms_fermi_velocity_1e5_m_per_s": 4.43, "resistivity_times_mean_free_path_1e-16_ohm_m2": 8.97, "lowest_plasma_frequency_eV": 5.34, "highest_plasma_frequency_eV": 5.48, "resistivity_times_mean_free_path_along_best_axis_1e-16_ohm_m2": 8.69, "resistivity_times_mean_free_path_along_worst_axis_1e-16_ohm_m2": 9.13}, "ground_state": {"method": "r²SCAN", "program": "dft", "energy_above_hull_meV_per_atom": 28, "magnetic_order": "none"}, "notes_on_the_results": {"notes": ["The plasma frequency is 5.48 eV in the ab plane and 5.34 along c, with a root mean square of 5.44. On their own k-mesh, these sums have 0.86 states per eV and atom at the Fermi level.", "The resistivity times λ is 9.13 × 10⁻¹⁶ Ω m² in the ab plane and 8.69 along c, with a harmonic mean of 8.97."]}, "run_times": {"this_property": ["r²SCAN single point with band energies, 2 runs (8 atoms, 384 k-points): 15 s (bands at 72 k-points) and 17 s (bands at 168 k-points) on 4 vCPUs (AMD EPYC).", "r²SCAN single point with band energies, 17 runs (8 atoms, 384 k-points): from 7 s (bands at 320 k-points) to 30 s (bands at 1,063 k-points) on 16 vCPUs, summing to 4.2 min.", "BoltzTraP2, band interpolation and Boltzmann transport, 5 runs (8 atoms, 7 bands): from 7 s (168 irreducible k-points) to 58 s (2,700 irreducible k-points) on 4 vCPUs (AMD EPYC), summing to 99 s.", "BoltzTraP2, band interpolation and Boltzmann transport (8 atoms, 7 bands, 7,446 irreducible k-points): 4.7 min on 32 vCPUs (AMD EPYC).", "Together these used 3.8 vCPU-hours."]}}